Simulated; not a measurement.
{"formula": "CaRh2Si", "space_group": "P6_3/mmc", "property": "plasma frequency and Fermi velocity", "method": {"name": "r²SCAN", "program": "The DFT code and BoltzTraP2 26.3.1", "known_error": "In our tests on 28 metals, its plasma frequencies missed the measured ones by 13% in the median and were mostly too high, most of all in the magnets Fe and FeSn, at 1.7 and 2.6 times the measured."}, "notes": ["BoltzTraP2 interpolated the bands from 756 irreducible k-points. The sums over the Fermi surface are at 300 K, without spin–orbit coupling. The plasma frequency is Drude's, unscreened. All electrons are taken to have one mean free path λ, which isn't calculated. Correlations that make electrons heavier are left out."], "values": {"plasma_frequency_eV": 3.48, "rms_fermi_velocity_1e5_m_per_s": 4.24, "resistivity_times_mean_free_path_1e-16_ohm_m2": 19.0, "lowest_plasma_frequency_eV": 2.42, "highest_plasma_frequency_eV": 4.96, "resistivity_times_mean_free_path_along_best_axis_1e-16_ohm_m2": 10.6, "resistivity_times_mean_free_path_along_worst_axis_1e-16_ohm_m2": 31.5}, "structure": {"cell": {"a": 5.595, "c": 14.753}, "sites": [["Ca", "2c", "1/3", "2/3", 0.25], ["Ca", "4f", "1/3", "2/3", 0.0402], ["Rh", "12k", 0.1651, 0.3302, 0.6326], ["Si", "2a", 0, 0, 0], ["Si", "2b", 0, 0, 0.25], ["Si", "2d", "1/3", "2/3", 0.75]], "relaxed_in": "r²SCAN", "starting_structure": "a calculated one from the Open Quantum Materials Database"}, "ground_state": {"method": "r²SCAN", "program": "dft", "energy_above_hull_meV_per_atom": 0, "magnetic_order": "none"}, "notes_on_the_results": {"notes": ["The plasma frequency is 2.42 eV in the ab plane and 4.96 along c, with a root mean square of 3.48. On their own k-mesh, these sums have 0.43 states per eV and atom at the Fermi level.", "The resistivity times λ is 31.5 × 10⁻¹⁶ Ω m² in the ab plane and 10.6 along c, with a harmonic mean of 19.0."]}, "run_times": {"this_property": ["r²SCAN single point with band energies, 10 runs (24 atoms, 147 k-points): from 12 s (bands at 57 k-points) to 2.9 min (bands at 320 k-points) on 16 vCPUs, summing to 9.4 min.", "BoltzTraP2, band interpolation and Boltzmann transport, 5 runs (24 atoms, 10 bands): from 3 s (36 irreducible k-points) to 8 s (756 irreducible k-points) on 4 vCPUs (Intel Xeon), summing to 21 s.", "Together these used 2.5 vCPU-hours."]}}